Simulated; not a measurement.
{"formula": "Ba2SrMg", "space_group": "P4mm", "property": "Bader charges", "method": {"name": "r²SCAN, with Bader's analysis of the density", "program": "our DFT code", "known_error": "In our tests on over 100 crystals, our DFT code's and VASP's mean charges of an element differed by 0.01 e in the median, and by about 0.3 e at most, in perchlorates, where our DFT code's match a calculation with all the electrons."}, "notes": ["Sites are numbered by element in the order of the structure's list, and are given only where an element's atoms differ by 0.05 e or more.", "A Bader charge is not an oxidation state: in a salt it's usually smaller, and in an alloy it also counts how the atoms share the space.", "Our own script averages the atoms' charges, and gives any maximum of the density on a bond between two like atoms of a non-metal or metalloid to those atoms."], "caution": "Some of these results are doubtful; see the notes after them.", "structure": {"cell": {"a": 4.358, "c": 11.042}, "sites": [["Ba", "1a", 0, 0, 0], ["Ba", "1b", 0.5, 0.5, 0.3252], ["Sr", "1a", 0, 0, 0.6299], ["Mg", "1b", 0.5, 0.5, 0.8028]], "relaxed_in": "r²SCAN", "starting_structure": "a calculated one from the Alexandria database"}, "values": {"mean_charges_e": null}, "ground_state": {"method": "r²SCAN", "program": "our DFT code", "energy_above_hull_meV_per_atom": 32, "magnetic_order": "ferromagnetic", "kind_of_order_is_decided_in_this_method": false}, "notes_on_the_results": {"notes": ["A run for this analysis departs from the ground state's: a moment differs by 0.23 μB. So one of the two isn't converged, or they are in different states. For that reason its figures, which follow, don't count as the crystal's values.", "Bader charges, in e, as each element's mean: Ba +0.42, Sr +0.64 and Mg −1.48.", "Where an element's atoms differ, their charges by site are: Ba1 +0.67 and Ba2 +0.17.", "The atoms' regions have mean volumes, in Å³, of: Ba 54.8, Sr 41.4 and Mg 58.7.", "The remaining notes are on the crystal's structure and ground state.", "Another structure of this formula, one from Alexandria in space group P4/mmm, lies 6 meV per atom below the crystal.", "The magnetic order is undecided, since a rougher run with opposed spins, which are slight within the atomic spheres, ended near or below parallel spins and wasn't followed up. DFT often gives a metal weak moments that the real one lacks, so this one's may not be real."]}, "run_times": {"this_property": ["Our DFT code, r²SCAN single point with Bader charges, 2 runs (4 atoms, 968 k-points, spin-polarised): 2.1 to 3.2 min each on 4 vCPUs (AMD EPYC)."]}}